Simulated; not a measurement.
{"formula": "NiSe2", "space_group": "C2/m", "property": "relaxed structure and formation energy", "method": {"name": "r²SCAN", "program": "dft", "known_error": "On magnetic metals in our tests, it missed measured formation enthalpies by 0.08 eV per atom and volumes by 2% on average. Its competing phases and elements may have used any of our builds. Put on one zero, their energies agreed within 0.13 meV per atom in nine of ten, but about one magnetic run in fifty ended in another state."}, "notes": ["A learned potential took the relaxation's first steps, and DFT finished it. No distortion of lower symmetry was looked for, except any that an order of spins or orbitals brings, so the crystal may be unstable against one.", "The hull is built from a list of measured and predicted phases of these elements, in the same method. Most of those were relaxed by a learned potential and then loosely by DFT, which in a few left the potential's cell as it was.", "In our tests the cohesive energies of 22 transition metals missed by 0.4 eV per atom on average, and a compound carries its elements' errors in proportion.", "The states at the Fermi level are averaged over about 0.1 eV.", "A label such as Ni1 counts that element's sites, in the structure's order.", "The formation energy is relative to ferromagnetic fcc Ni and trigonal Se.", "A non-collinear magnetic order, of which none was calculated, may be lower.", "Without a U, r²SCAN can turn an insulating sulfide or selenide with moments into a metal, as r²SCAN did GaV₄S₈ in our tests, though most such metals had no gap in HSE06 either.", "r²SCAN can give a metal moments that are too large, or that the real one lacks, and can choose the wrong order."], "caution": "Some of these results are doubtful; see the notes after them.", "values": {"formation_energy_eV_per_atom": -0.286, "energy_above_hull_meV_per_atom": 39, "cohesive_energy_eV_per_atom": 3.52, "band_gap_eV": 0.0, "states_at_fermi_level_per_eV_per_atom": 0.44, "unenhanced_sommerfeld_coefficient_mJ_per_K2_per_mol_of_atoms": 1.03, "density_g_per_cm3": 6.63, "volume_Å3_per_atom": 18.07, "magnetic_order": "antiferromagnetic", "kind_of_order_is_decided_in_this_method": true, "net_moment_μB_per_formula_unit": 0.0, "dimensions_of_bonding": 3, "is_polar": false, "nearest_neighbours_Å": {"Ni–Se": 2.39, "Se–Se": 2.45}, "neighbours": {"Ni1": "6 Se (2 at 2.42 and 4 at 2.46 Å) [NiSe₆ octahedron, angles 86 to 94°]", "Ni2": "6 Se at 2.39 to 2.51 Å [NiSe₆ octahedron, angles 81 to 98°]", "Se1": "3 Ni (2 at 2.39 and 1 at 2.42 Å) and 1 Se at 2.83 Å", "Se2": "3 Ni (2 at 2.40 and 1 at 2.51 Å) and 1 Se at 2.83 Å", "Se3": "1 Se at 2.45 Å and 3 Ni (2 at 2.46 and 1 at 2.48 Å)"}, "shortest_distances_of_other_pairs_Å": {"Ni–Ni": 3.59}, "lowest_mixture_of_other_formulas": [{"formula": "Ni5Se8", "space_group": "F-43m", "share_of_atoms": 0.867, "formation_energy_eV_per_atom": -0.335, "structure_is_from": "Alexandria"}, {"formula": "Se", "share_of_atoms": 0.133}], "energy_above_that_mixture_meV_per_atom": 4}, "measured": ["Measured on NiSe2 (Pa-3): Sommerfeld coefficient 2.83 mJ/(K² mol of atoms) (give or take 1, by heat capacity).", "Measured on NiSe2 (Pa-3): density 6.7948 g/cm³ (300 K).", "Measured on NiSe2 (cubic, Pa-3): density 6.795 g/cm³ (293 K, X-ray cell volume).", "Measured on NiSe2 (pyrite, Pa-3): density 6.792 g/cm³ (powder, X-ray).", "Measured on NiSe2 (Pa-3): formation enthalpy -26 kcal/mol (298 K).", "Measured on NiSe2 (Pa-3): formation enthalpy -108.78 kJ/mol.", "Measured on NiSe2 (Pa-3): formation enthalpy -115.5 kJ/mol, or -0.399 eV/atom (298.15 K, direct reaction calorimetry).", "Measured on NiSe2 (Pa-3): volume 17.65 Å³/atom (diffraction)."], "structure": {"cell": {"a": 18.325, "b": 3.594, "c": 4.94, "beta": 89.23}, "sites": [["Ni", "2a", 0, 0, 0], ["Ni", "4i", 0.3388, 0, 0.4723], ["Se", "4i", 0.1226, 0, 0.8136], ["Se", "4i", 0.2139, 0, 0.2712], ["Se", "4i", 0.4588, 0, 0.6979]], "relaxed_in": "r²SCAN", "before_relaxation": {"source": "a calculated one from the Open Quantum Materials Database", "space_group": "C2/m", "cell": {"a": 18.401, "b": 3.632, "c": 4.893, "beta": 90.13}, "sites": [["Ni", "2a", 0, 0, 0], ["Ni", "4i", 0.3395, 0, 0.4811], ["Se", "4i", 0.1218, 0, 0.8061], ["Se", "4i", 0.2142, 0, 0.2625], ["Se", "4i", 0.4582, 0, 0.7079]]}}, "notes_on_the_results": {"notes": ["Through its 6 Se, Ni1 shares edges with 2 Ni, and corners with 8 Ni (Ni–Se–Ni 119 to 124°). Through its 6 Se, Ni2 shares edges with 4 Ni, and corners with 4 Ni (Ni–Se–Ni 119 to 124°).", "The crystal lies 39 meV per atom above another structure of this formula, a measured one (COD 1537617) in space group Pa-3. That structure has a formation energy of −0.325 eV per atom and 18.3 Å³ per atom, and is listed with 12 atoms in its primitive cell. On its own mesh of k-points, that structure's gap is 0.4 eV in r²SCAN (a full calculation may find another magnetic order, and a gap that differs by about 1 eV)."]}, "run_times": {"relaxation_and_ground_state": ["The learned potential PET-OMat, first guess at the structure, which DFT may not use (9 atoms): 11 s on 4 vCPUs (AMD EPYC).", "r²SCAN single point, 5 runs (9 atoms): from 16 s (200 k-points, light settings) to 76 s (200 k-points, spin-polarised, light settings) on 4 vCPUs (Intel Xeon), summing to 3.0 min.", "r²SCAN single point, 17 runs (spin-polarised): from 7 s (18 atoms, 120 k-points, light settings) to 2.1 min (18 atoms, 100 k-points, light settings) on 16 vCPUs, summing to 11 min.", "r²SCAN relaxation, 4 runs (spin-polarised): from 61 s (18 atoms, 320 k-points, 5 steps) to 2.0 min (18 atoms, 144 k-points, 7 steps) on 16 vCPUs, summing to 5.3 min.", "r²SCAN single point with band energies (18 atoms, 320 k-points, bands at 370 k-points, spin-polarised): 86 s on 16 vCPUs (AMD EPYC).", "Together these used 4.9 vCPU-hours."]}}